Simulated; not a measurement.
{"formula": "GdTa3O9", "space_group": "Pnma", "property": "Mössbauer parameters", "of": {"nucleus": "155Gd"}, "method": {"name": "r²SCAN", "program": "dft", "known_error": "In our tests its isomer shifts missed 17 measured ones by 0.02 mm/s on average, of a range of 0.7."}, "notes": ["The parameters are for atoms at rest. Velocities are for the γ ray of 86.5 keV. The coupling is eQVzz, for the ground level's tabulated quadrupole moment Q of +1270 mb (Stone, IAEA, INDC(NDS)-0833, 2021).", "The isomer shift is against a source in SmPd₃, from the density at the nucleus by a straight line that is fitted to the measured shifts of 17 sites. Thirteen of those sites are in closely related silicides, and none is in an oxide. In our tests on three metals, Vzz was 0.4 to 1.6 times the measured one.", "Spin–orbit coupling is left out, which can move the gradients at and beside Gd and Ta. In our tests it moved some heavy elements' by next to nothing, and Bi's in Bi₂Se₃ by over half.", "The gradients are those of the magnetic state, whose order, uneven filling of the orbitals or slight distortion can give a site a gradient or an asymmetry that the structure's symmetry forbids.", "The remaining notes are on the crystal's structure and ground state.", "In a wide-gap oxide of Ti, V, Nb, Ta, Mo or W, the gap in r²SCAN is typically 0 to 15% below the measured edge of absorption, by our tests.", "r²SCAN can choose the wrong magnetic order, or give one to a crystal that really has none."], "caution": "The crystal's structure or ground state is in some doubt; see the notes after the results.", "structure": {"cell": {"a": 6.453, "b": 7.604, "c": 12.496}, "sites": [["Gd", "4c", 0.0561, 0.25, 0.4686], ["Ta", "4a", 0, 0, 0], ["Ta", "8d", 0.204, 0.0024, 0.7133], ["O", "4c", 0.1649, 0.25, 0.6714], ["O", "4c", 0.2997, 0.25, 0.1947], ["O", "4c", 0.4296, 0.25, 0.4735], ["O", "8d", 0.015, 0.0432, 0.8429], ["O", "8d", 0.1047, 0.0333, 0.332], ["O", "8d", 0.207, 0.5298, 0.5376]], "relaxed_in": "r²SCAN", "starting_structure": "a calculated one from the Alexandria database"}, "values": {"sites": {"Gd": {"isomer_shift_mm_per_s": 0.62, "quadrupole_coupling_mm_per_s": 8.2, "Vzz_1e21_V_per_m2": 18.6, "asymmetry": 0.65, "Vzz_axis": "at 75° to its shortest bond (to O)"}}}, "ground_state": {"method": "r²SCAN", "program": "dft", "energy_above_hull_meV_per_atom": 10, "magnetic_order": "antiferromagnetic", "kind_of_order_is_decided_in_this_method": false}, "notes_on_the_results": {"notes": ["No hyperfine field is given, since in our tests at Eu and Gd its contact part was 3 to 8 times the whole measured field.", "The remaining notes are on the crystal's structure and ground state.", "The crystal lies 10 meV per atom above another structure of this formula, one from the Materials Project in space group P2_1/m.", "The magnetic order is undecided, since the lowest states are too close to rank with confidence."]}, "run_times": {"this_property": ["r²SCAN single point with electric field gradients (52 atoms, 72 k-points, spin-polarised): 3.1 min on 16 vCPUs (AMD EPYC)."]}}